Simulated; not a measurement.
{"formula": "Ag2AuAl", "space_group": "C2/m", "property": "orbital make-up of the electronic states", "method": {"name": "r²SCAN, with Löwdin's projections of the states", "program": "our DFT code", "known_error": "In our tests on 61 crystals, our DFT code and VASP agreed within 0.05 eV on a centre and 1 point on a share nine times in ten, but another choice of orbitals often changes a share by 10 to 60% of itself, and typically moves a centre by 0.1 eV, or by 0.3 for an early metal's d and 0.7 for a metal's p."}, "notes": ["Our DFT code projects the states on free atoms' orbitals, made orthogonal by Löwdin's method, and our own script averages over energy, so counts and shares are approximate.", "A shell's centre is the mean energy of the middle 80% of its filled states, over all its element's atoms, and its marks are the means around their 10% and 90% points. Its count includes its share of the bonds, so a formally empty shell has one too.", "Energies are from the Fermi level, and states are counted down to −12 eV, or −17 for Al 3p. A shell may have gaps between its marks, so its centre is a mean and needn't be a level. Weight in a distant band can pull a mark far out, and the centre too.", "Densities of states are of both spins, and are converged to about 5%, except beside narrow peaks and in dips. Those at the Fermi level are averaged over about 0.1 eV, so beside a steep edge they take in its tail.", "These states are calculated without spin–orbit coupling, which would split Au 5d."], "caution": "Some of these results are doubtful; see the notes after them.", "values": {"filled_shells": {"Ag 4d": {"electrons_per_atom": 9.8, "centre_eV": -5.27, "lower_mark_eV": -6.7, "upper_mark_eV": -3.8}, "Au 5d": {"electrons_per_atom": 9.7, "centre_eV": -5.05, "lower_mark_eV": -6.7, "upper_mark_eV": -3.4}, "Al 3p": {"electrons_per_atom": 2.6, "centre_eV": -4.03, "lower_mark_eV": -7.6, "upper_mark_eV": -0.7}}, "states_at_the_fermi_level_per_eV_per_atom": 0.24, "mean_states_per_eV_per_atom_in_ranges_from_the_fermi_level": {"−1.5 to 0 eV": 0.28, "−0.3 to 0 eV": 0.25, "0 to 0.3 eV": 0.24, "0 to 1.5 eV": 0.23}, "shares_at_the_fermi_level_percent": {"Al 3p": 37, "Ag 4d": 9, "Au 5d": 7, "the rest": 47}, "states_at_the_fermi_level_per_eV_per_atom_of_its_element": {"Ag 4d": 0.043, "Au 5d": 0.067, "Al 3p": 0.36}}, "structure": {"cell": {"a": 9.844, "b": 3.105, "c": 4.588, "beta": 108.6}, "sites": [["Ag", "4i", 0.2362, 0, 0.7385], ["Au", "2a", 0, 0, 0], ["Al", "2d", 0, 0.5, 0.5]], "relaxed_in": "r²SCAN", "starting_structure": "a calculated one from the Alexandria database"}, "ground_state": {"method": "r²SCAN", "program": "our DFT code", "energy_above_hull_meV_per_atom": 74, "magnetic_order": "none"}, "notes_on_the_results": {"notes": ["Within 1.5 eV of the Fermi level the density of states, per eV and atom and averaged over about 0.1 eV, is highest (0.29) at −1.15 eV. Within 1.5 eV of the Fermi level it is lowest (0.21) at +0.65 eV.", "The rest of the states lies in shells that aren't named, such as most elements' outer s, or in no orbital, as between the atoms. At the Fermi level it is so large that the named shells are a poor description. Most metals' empty p shells aren't projected on, so their neighbours' counts and shares take in part of that weight.", "The remaining notes are on the crystal's structure and ground state.", "Started from a learned potential's guess instead, DFT relaxes the crystal into another form, with space group Immm and 16.59 Å³ per atom, which is 6 meV per atom lower, and which the energy above the hull doesn't count."]}, "run_times": {"this_property": ["Our DFT code, r²SCAN single point with density of states (4 atoms, 1,152 k-points, 7,260-point k-mesh for the density of states): 18 s on 16 vCPUs (Intel Xeon)."]}}